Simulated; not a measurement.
{"formula": "Er4Os7Ge6", "space_group": "Im-3m", "property": "Bader charges", "method": {"name": "r²SCAN, with Bader's analysis of the density", "program": "our DFT code", "known_error": "In our tests on ten compounds of lanthanides with 4f in the core, our DFT code's charge on the lanthanide was 0.03 to 0.08 e higher than VASP's, and no other element's differed by more."}, "notes": ["Sites are numbered by element in the order of the structure's list, and are given only where an element's atoms differ by 0.05 e or more.", "A Bader charge is not an oxidation state: in a salt it's usually smaller, and in an alloy it also counts how the atoms share the space.", "Our own script averages the atoms' charges, and gives any maximum of the density on a bond between two like atoms of a non-metal or metalloid to those atoms.", "Electrons between the atoms, as in an electride, count as an atom's unless the density has a maximum there.", "The values leave out spin–orbit coupling.", "The remaining notes are on the crystal's structure and ground state.", "Er is calculated as trivalent, with its 4f electrons held in the core, so their moment and levels are left out. Its PAW file is pslibrary's, regenerated with an added f projector that was set by agreement with VASP.", "The ground state's values with spin–orbit coupling are our DFT code's without it, plus the changes that VASP finds in r²SCAN, since our DFT code can't add it with our PAW files that hold 4f electrons in the core."], "caution": "The crystal's structure or ground state is in some doubt; see the notes after the results.", "structure": {"cell": {"a": 8.288}, "sites": [["Er", "8c", 0.25, 0.25, 0.25], ["Os", "2a", 0, 0, 0], ["Os", "12d", 0.25, 0, 0.5], ["Ge", "12e", 0.3115, 0, 0]], "relaxed_in": "r²SCAN", "starting_structure": "a calculated one from the Materials Project"}, "values": {"mean_charges_e": {"Er": 1.64, "Os": -0.74, "Ge": -0.23}, "charges_of_unlike_sites_e": {"Os1": -0.79, "Os2": -0.73}, "mean_basin_volumes_Å3": {"Er": 13.6, "Os": 19.3, "Ge": 15.9}}, "ground_state": {"method": "r²SCAN", "program": "our DFT code", "energy_above_hull_meV_per_atom": 16, "magnetic_order_without_4f_moments": "none"}, "notes_on_the_results": {"notes": ["The remaining notes are on the crystal's structure and ground state.", "Spin–orbit coupling takes the ground state's density of states at the Fermi level from 0.88 to 0.68 per eV per atom. So large a change may come from a sharp peak, and is then unreliable."]}, "run_times": {"this_property": ["Our DFT code, r²SCAN single point with Bader charges (17 atoms, 7×7×7 k-mesh): 45 s on 4 vCPUs (AMD EPYC)."]}}